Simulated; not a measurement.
{"formula": "V2OF5", "space_group": "P1", "property": "refractive index and optical absorption", "method": {"name": "r²SCAN+U by independent particles, moved to HSE06's gap, without excitons, local fields, phonons or spin–orbit coupling", "program": "dft", "known_error": "We have no test on magnets, and in our tests on 54 other crystals with direct gaps over 1.2 eV, it missed the refractive index measured below the gap by 3% on average."}, "notes": ["The onsets share the error of HSE06's gap. In our tests on seven magnetic oxides of Ti or V, HSE06's gap was 0.9 to 2.2 eV wider than the measured one.", "Coordinates of k are in the reciprocal axes of the conventional cell.", "The remaining notes are on the crystal's structure and ground state.", "In our tests on five chlorides and bromides, the gap in r²SCAN with a U was up to 1.5 eV too narrow. We have tested no fluoride, whose gap may be several eV too narrow.", "r²SCAN+U can choose the wrong magnetic order, or give one to a crystal that really has none."], "caution": "Some of these results are doubtful; see the notes after them.", "structure": {"cell": {"a": 5.129, "b": 5.314, "c": 17.016, "alpha": 83.18, "beta": 81.44, "gamma": 61.36}, "sites": [["V", "1a", 0, 0, 0], ["V", "1a", 0.0961, 0.1155, 0.6254], ["V", "1a", 0.2469, 0.2189, 0.2487], ["V", "1a", 0.3525, 0.3464, 0.8773], ["V", "1a", 0.4588, 0.4937, 0.4916], ["V", "1a", 0.6115, 0.6313, 0.1297], ["V", "1a", 0.7535, 0.7042, 0.7445], ["V", "1a", 0.8666, 0.8468, 0.3757], ["O", "1a", 0.1825, 0.1751, 0.9618], ["O", "1a", 0.2485, 0.637, 0.4182], ["O", "1a", 0.5202, 0.8977, 0.186], ["O", "1a", 0.9835, 0.4401, 0.688], ["F", "1a", 0.0162, 0.0199, 0.2873], ["F", "1a", 0.0119, 0.3822, 0.1602], ["F", "1a", 0.1996, 0.7703, 0.5669], ["F", "1a", 0.2222, 0.8016, 0.0899], ["F", "1a", 0.2612, 0.6586, 0.9405], ["F", "1a", 0.2806, 0.2484, 0.5354], ["F", "1a", 0.4546, 0.0416, 0.811], ["F", "1a", 0.4583, 0.0719, 0.3399], ["F", "1a", 0.4578, 0.4307, 0.214], ["F", "1a", 0.4799, 0.9127, 0.6642], ["F", "1a", 0.5017, 0.5367, 0.7878], ["F", "1a", 0.699, 0.292, 0.0677], ["F", "1a", 0.7, 0.6903, 0.4641], ["F", "1a", 0.7228, 0.3098, 0.5817], ["F", "1a", 0.7374, 0.141, 0.9148], ["F", "1a", 0.7738, 0.7695, 0.0371], ["F", "1a", 0.7802, 0.1656, 0.4364], ["F", "1a", 0.9361, 0.5495, 0.3112], ["F", "1a", 0.9359, 0.9551, 0.714], ["F", "1a", 0.9634, 0.565, 0.8391]], "relaxed_in": "r²SCAN+U (U = 1 eV on V)", "starting_structure": "a calculated one from the Materials Project"}, "values": {"refractive_index_at_long_wavelengths": 1.81, "electronic_permittivity": 3.27, "refractive_index_at_589_nm": 1.9, "refractive_index_at_589_nm_by_polarisation": {"at 16° from a": 1.84, "at 44° from c": 1.86, "at 41° from b": 2.0}, "birefringence_at_long_wavelengths": 0.127, "birefringence_at_589_nm": 0.16, "abbe_number": 9.3, "onset_of_direct_absorption_at_1_per_μm_eV": 3.11, "onset_above_band_gap_eV": 0.27, "onset_of_direct_absorption_at_10_per_μm_eV": 3.36, "direct_absorption_at_589_nm_per_μm": 0, "efficiency_of_an_ideal_solar_cell_0.5_μm_thick_by_direct_absorption_percent": 3.5}, "ground_state": {"method": "r²SCAN+U", "program": "dft", "energy_above_hull_meV_per_atom": 0, "magnetic_order": "ferromagnetic", "kind_of_order_is_decided_in_this_method": false}, "notes_on_the_results": {"notes": ["Every transition is moved up by 1.68 eV, which makes the least direct gap 2.90 eV, as in HSE06. The band gap in HSE06 is 2.83 eV, and without phonons nothing is absorbed between the two.", "The transition across r²SCAN+U's least direct gap, at the zone-boundary point k = (0.5, 0.5, 0), is forbidden or nearly so: its Kane energy 2|p|²/m is under 0.01 eV. No transition at that point up to 3.0 eV higher has a mean Kane energy of 1 eV.", "The polarisations' onsets lie close together: their spread, from where one reaches 1 per μm to where all do, is 0.04 eV.", "Up to 10 eV, the mean ε₂, smoothed by 0.1 eV, has peaks of 5.4 at 3.8 eV, 1.6 at 6.6 eV and 2.8 at 7.7 eV.", "Sunlight (AM1.5G) offers 2.9 mA/cm² above the band gap of 2.83 eV, of which a film 500 nm thick on a mirror, with no reflection at its front, absorbs 1.5 by direct transitions. With only the radiative loss of a perfect absorber with that gap, a film's efficiency would be 3.5%. That is as uncertain as the absorption near the edge.", "The shift exceeds the gap that it corrects, so the strength of the absorption near the edge is uncertain. Where that absorption is strong, the index is uncertain too, even at long wavelengths. In a magnet one shift for all transitions is crude, and those within an ion's own shell, which colour many such crystals, are missing.", "The remaining notes are on the crystal's structure and ground state.", "The magnetic order is undecided, since the lowest states are too close to rank with confidence."]}, "run_times": {"this_property": ["HSE06 single point with band energies (32 atoms, 16 k-points, bands at 4 k-points, spin-polarised): 3.4 min on 16 vCPUs (AMD EPYC).", "r²SCAN+U single point with independent-particle optics (32 atoms, 112 k-points, 270 bands, k·p interpolation between the k-points, spin-polarised): 3.7 min on 16 vCPUs (AMD EPYC).", "r²SCAN+U single point with independent-particle optics (32 atoms, 112 k-points, 1 k-point for the optics, 81 empty bands, spin-polarised): 4.8 min on 16 vCPUs (AMD EPYC).", "Together these used 3.2 vCPU-hours."]}}